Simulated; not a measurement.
{"formula": "Pb5(PO4)3Cl", "space_group": "P6_3/m", "property": "formation and cohesive energy", "units": {"formation energy": "eV per atom", "cohesive energy": "eV per atom"}, "notes": ["The measured volume is a single paper's, mostly at room temperature, and other papers' can differ from it by 1 or 2%.", "These energies are for 0 K, without zero-point motion, and without spin–orbit coupling unless their method names it.", "The starting structure is a measured one from the Crystallography Open Database, with 42 atoms in the primitive cell.", "A method without structure_from relaxed the crystal itself. Its time sums all of its runs on this crystal, with any search of magnetic orders. A method with structure_from starts from that ground state, whose runs its time leaves out, and so does one with relaxed_again_from, which then relaxes the crystal by its own method. Runs on elements and free atoms, which many crystals share, are mostly left out too. Machines differ, so like runs' times can differ severalfold. K-points are counted before symmetry."], "calculated": {"the local density approximation": [{"method": "LDA", "program": "dft", "notes": ["Its PAW files were made for PBE, and in tests two programs' LDA formation energies typically differed by 0.01 eV per atom, and by 0.02 in oxides."], "values": {"formation energy": -2.131}, "volume_above_measured_percent": -5.3, "vCPU_hours": 0.41, "longest_run": "LDA relaxation (42 atoms, 36 k-points, 9 steps): 25 s on 16 vCPUs (Intel Xeon)"}], "GGAs": [{"method": "BLYP", "program": "dft", "values": {"formation energy": -1.892}, "volume_above_measured_percent": 9.6, "vCPU_hours": 0.34, "longest_run": "BLYP single point with band energies (42 atoms, 3×3×3 k-mesh, bands at 29 k-points): 18 s on 16 vCPUs (Intel Xeon)"}, {"method": "PBE", "program": "dft", "values": {"formation energy": -1.856}, "volume_above_measured_percent": 4.9, "vCPU_hours": 0.32, "longest_run": "PBE relaxation (42 atoms, 36 k-points, 9 steps): 20 s on 16 vCPUs (AMD EPYC)"}, {"method": "PBEsol", "program": "dft", "values": {"formation energy": -1.911}, "volume_above_measured_percent": -1.1, "vCPU_hours": 0.37, "longest_run": "PBEsol relaxation (42 atoms, 36 k-points, 8 steps): 33 s on 16 vCPUs (Intel Xeon)"}, {"method": "revPBE", "program": "dft", "values": {"formation energy": -1.732}, "volume_above_measured_percent": 9.7, "vCPU_hours": 0.3, "longest_run": "revPBE relaxation (42 atoms, 36 k-points, 9 steps): 19 s on 16 vCPUs (Intel Xeon)"}, {"method": "RPBE", "program": "dft", "values": {"formation energy": -1.733}, "volume_above_measured_percent": 11.5, "vCPU_hours": 0.34, "longest_run": "RPBE single point with band energies (42 atoms, 3×3×3 k-mesh, bands at 29 k-points): 22 s on 16 vCPUs (Intel Xeon)"}], "GGAs with dispersion forces": [{"method": "PBE+D3", "program": "dft", "values": {"formation energy": -1.915}, "volume_above_measured_percent": 0.8, "vCPU_hours": 0.31, "longest_run": "PBE+D3 relaxation (42 atoms, 36 k-points, 7 steps): 20 s on 16 vCPUs (Intel Xeon)"}, {"method": "revPBE+D3", "program": "dft", "values": {"formation energy": -1.847}, "volume_above_measured_percent": 1.0, "vCPU_hours": 0.34, "longest_run": "revPBE+D3 relaxation (42 atoms, 36 k-points, 7 steps): 21 s on 16 vCPUs (Intel Xeon)"}], "meta-GGAs": [{"method": "r²SCAN", "program": "dft", "values": {"formation energy": -2.044, "cohesive energy": 4.88}, "volume_above_measured_percent": 0.4, "vCPU_hours": 0.46, "longest_run": "r²SCAN single point (42 atoms, 36 k-points, spin-polarised): 25 s on 16 vCPUs (AMD EPYC)"}, {"method": "r²SCAN+D3", "program": "dft", "values": {"formation energy": -2.075}, "volume_above_measured_percent": -1.3, "vCPU_hours": 0.4, "longest_run": "r²SCAN+D3 relaxation (42 atoms, 36 k-points, 8 steps): 23 s on 16 vCPUs (AMD EPYC)"}, {"method": "r²SCAN+D4", "program": "dft", "values": {"formation energy": -2.087}, "volume_above_measured_percent": 0.1, "vCPU_hours": 0.58, "longest_run": "r²SCAN+D4 single point with band energies (42 atoms, 36 k-points, bands at 29 k-points): 33 s on 16 vCPUs (Intel Xeon)"}, {"method": "r²SCAN+rVV10", "program": "dft", "values": {"formation energy": -2.09, "cohesive energy": 5.03}, "volume_above_measured_percent": -1.7, "vCPU_hours": 0.5, "longest_run": "r²SCAN+rVV10 single point with band energies (42 atoms, 36 k-points, bands at 49 k-points): 28 s on 16 vCPUs (Intel Xeon)"}, {"method": "r²SCAN+rVV10, corrected for spin–orbit coupling", "program": "dft", "structure_from": "r²SCAN+rVV10", "spin_orbit_shift_from": {"formation energy": "r²SCAN+rVV10+SOC"}, "values": {"formation energy": -2.005}, "vCPU_hours": 0.11, "longest_run": "r²SCAN+rVV10+SOC single point with band energies (42 atoms, 12 k-points, bands at 11 k-points): 25 s on 16 vCPUs (Intel Xeon)"}, {"method": "r²SCAN, corrected for spin–orbit coupling", "program": "dft", "structure_from": "r²SCAN", "spin_orbit_shift_from": {"formation energy": "r²SCAN+SOC"}, "values": {"formation energy": -1.959}, "vCPU_hours": 0.16, "longest_run": "r²SCAN+SOC single point with band energies (42 atoms, 12 k-points, bands at 12 k-points): 36 s on 16 vCPUs (Intel Xeon)"}], "hybrid functionals": [{"method": "B3LYP", "program": "dft", "values": {"formation energy": -1.995}, "volume_above_measured_percent": 6.0, "vCPU_hours": 1.6, "longest_run": "B3LYP relaxation (42 atoms, 12 k-points, 8 steps): 2.8 min on 16 vCPUs (AMD EPYC)"}, {"method": "HSE06", "program": "dft", "values": {"formation energy": -1.909}, "volume_above_measured_percent": 2.3, "vCPU_hours": 1.2, "longest_run": "HSE06 relaxation (42 atoms, 12 k-points, 6 steps): 97 s on 16 vCPUs (AMD EPYC)"}, {"method": "HSE06+D3", "program": "dft", "values": {"formation energy": -1.955}, "volume_above_measured_percent": -2.2, "vCPU_hours": 1.0, "longest_run": "HSE06+D3 relaxation (42 atoms, 12 k-points, 7 steps): 85 s on 16 vCPUs (AMD EPYC)"}, {"method": "HSEsol", "program": "dft", "values": {"formation energy": -1.961}, "volume_above_measured_percent": -2.0, "vCPU_hours": 4.9, "longest_run": "HSEsol relaxation (42 atoms, 12 k-points, 9 steps): 14 min on 16 vCPUs (Intel Xeon)"}, {"method": "PBE0", "program": "dft", "values": {"formation energy": -1.926}, "volume_above_measured_percent": 2.0, "vCPU_hours": 1.5, "longest_run": "PBE0 relaxation (42 atoms, 12 k-points, 6 steps): 2.5 min on 16 vCPUs (AMD EPYC)"}, {"method": "r²SCAN0", "program": "dft", "values": {"formation energy": -2.057}, "volume_above_measured_percent": -0.5, "vCPU_hours": 2.0, "longest_run": "r²SCAN0 relaxation (42 atoms, 12 k-points, 8 steps): 4.2 min on 16 vCPUs (Intel Xeon)"}, {"method": "r²SCANh", "program": "dft", "values": {"formation energy": -2.049}, "volume_above_measured_percent": 0.1, "vCPU_hours": 1.2, "longest_run": "r²SCANh relaxation (42 atoms, 12 k-points, 5 steps): 96 s on 16 vCPUs (Intel Xeon)"}, {"method": "HSE06, corrected for spin–orbit coupling", "program": "dft", "structure_from": "HSE06", "spin_orbit_shift_from": {"formation energy": "r²SCAN+SOC"}, "values": {"formation energy": -1.824}, "vCPU_hours": 1.9, "longest_run": "HSE06+SOC single point with band energies (42 atoms, 12 k-points, bands at 2 k-points): 13 min on 8 vCPUs (Intel Xeon)"}]}, "notes_on_the_results": {"notes_on_several_methods": [{"methods": "all", "note": "Its formation energy is from fcc Pb (space group Fm-3m), black P (space group Cmce; measured enthalpies usually start from red P or else from white P, which lies higher), O₂ molecules and Cl₂ molecules."}]}}